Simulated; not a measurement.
{"formula": "Lu3Ir2Ge3", "space_group": "Cmcm", "property": "optical response and colour of a metal", "method": {"name": "r²SCAN", "program": "dft", "known_error": "In our tests on 21 metals, its reflectance near 633 nm missed the measured one by 4 percentage points in the median, but by 19 to 28 in copper, TiN and AuAl₂, and in an earlier test by 38 in VN."}, "notes": ["The spectrum is that of independent particles, without local fields or spin–orbit coupling. The free electrons' damping isn't calculated, but taken as 0.1 eV. The transitions between bands are smeared by 0.1 eV, and their lifetimes, which would smooth peaks and dips, are left out.", "A reflectance is a flat surface's at normal incidence, and the colour is that of its mirror reflection in daylight. They and ε are means over polarisations. The film is free-standing and has that mean ε, and the sunlight is AM1.5G. The sphere is far smaller than the wavelength, and a value for a range is a mean over photon energy. The dip is the lowest clear local minimum from 390 to 750 nm, and its place is only rough.", "The lowest plasmon is taken as the first energy at which ε₁ rises through zero with an ε₂ under 2, or under 5 if that zero is sharp. The strongest peak of energy loss can lie far higher. Over 8 eV ε₁ often grazes zero, so the plasmon can be many eV wide, and another zero could have counted. Its energy hasn't been tested against measurement."], "structure": {"cell": {"a": 4.254, "b": 10.221, "c": 14.01}, "sites": [["Lu", "4c", 0, 0.1432, 0.25], ["Lu", "8f", 0, 0.4155, 0.1104], ["Ir", "8f", 0, 0.3, 0.6026], ["Ge", "4c", 0, 0.8474, 0.25], ["Ge", "8f", 0, 0.122, 0.0352]], "relaxed_in": "r²SCAN", "starting_structure": "a measured one from the Crystallography Open Database"}, "values": {"unscreened_plasma_energy_of_free_electrons_eV": 3.2, "least_unscreened_plasma_energy_over_polarisations_eV": 2.45, "polarisation_of_plasmon_and_onset": "along a", "lowest_plasmon_eV": 17.38, "interband_onset_eV": null, "reflectance_percent": {"450 nm": 41, "550 nm": 41, "633 nm": 48, "650 nm": 48}, "permittivity_at_633_nm": {"ε1": 2.1, "ε2": 16}, "dip_in_reflectance": {"wavelength_nm": 520, "reflectance_percent": 39}, "interband_ε2": {"0.5 eV": 38, "0.75 eV": 37, "1 eV": 26, "1.25 eV": 21, "1.5 eV": 19, "2 eV": 15, "3 eV": 14, "5 eV": 9.7}, "colour_CIELAB": {"L*": 71, "a*": 6, "b*": 1, "C*": 6}, "sunlight_absorbed_by_an_opaque_piece_percent": 50, "daylight_through_a_10_nm_film_percent": 34, "width_of_hyperbolic_range_eV": 0.0, "absorption_of_a_small_sphere_in_water_um2_per_um3": {"400 to 700 nm": 14, "700 to 1350 nm": 6.3}, "mean_interband_ε2_from_800_to_2500_nm": 27}, "ground_state": {"method": "r²SCAN", "program": "dft", "energy_above_hull_meV_per_atom": 2, "magnetic_order": "none"}, "notes_on_the_results": {"notes": ["The free electrons' plasma energy is 3.20 eV (4.2 along a, 2.4 along b and 2.7 along c). The plasmon is given for light polarised along a, where the crystal conducts best. That polarisation's ε₁ first rises through zero at 1.51 eV, but with an ε₂ of 16 that is too damped to count as a plasmon. The lowest zero that is sharp, or has little loss, is the plasmon at 17.38 eV.", "Up to 8 eV, the mean ε₂ of the transitions between bands has a local peak of 14 at 3.0 eV. For light polarised along a, the ε₂ of the transitions between bands is already over 1 at 0.3 eV, the lowest energy that is looked at, so no onset is given. A clear window, in which it stays under 1 just above the plasmon, is looked for only where the plasmon lies under 5 eV.", "At 633 nm, depending on the polarisation, it reflects 48% along a, 45% along b and 51% along c, a contrast of 6 points.", "The absorption of a small sphere of it in water has no strong, clear peak between 0.5 and 5 eV, but rises to 45 μm² per μm³ by 5 eV. The sphere's plasmon needs ε₁ near −3.5 and a small ε₂.", "From 0.35 eV to 1.50 eV, ε₁ is negative for one polarisation and positive for another, and that is the widest of several such stretches. But to count as hyperbolic it has to be larger in size than ε₂ in both, and no such range is 0.05 eV wide. Within that stretch it comes nearest at 0.60 eV, where ε is −28 + 43i along a, 22 + 42i along b and −1.7 + 35i along c."]}, "run_times": {"this_property": ["r²SCAN single point with independent-particle optics (16 atoms, 240 k-points, 120-point k-mesh for the optics, 292 bands, k·p interpolation between the k-points): 1.9 min on 16 vCPUs (AMD EPYC)."]}}